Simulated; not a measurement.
{"material": "amorphous Si₀.₈Ga₀.₂O₁.₉ on Ge", "family": "amorphous insulators on silicon, germanium and other cubic channels", "design": {"channel": "Ge", "host": "Si", "guest": "Ga", "share": 0.2, "nitrogen": 0}, "what": "one cell of amorphous Si₀.₈Ga₀.₂O₁.₉", "formula": "Ga8O76Si32", "method": "Quenched from the melt with the learned potential PET-MAD, which also gave the vibrations, and relaxed with its cell in r²SCAN (our DFT code). The gap with vibrations is from one snapshot, so its difference from the gap at rest is noisy. A gap is at Γ. It passes over one filled level for every 20 anions, and up to as many empty ones that are spread over fewer than ten atoms. The optical permittivity is from r²SCAN in VASP.", "check_against_measurements": {"summary": "This method failed its check, against internal photoemission from one group on 12 channels and photoemission from seven groups on silicon. Between channels, a change in the insulator's conduction edge over the channel's valence edge was 0.68 eV off (root mean square), where 0.5 was allowed and predicting no change gives 0.70. A change of insulator was 0.69 eV off for electrons, against 0.64, and 0.87 for holes, against 0.92. Without silica, both were about twice as far off as predicting no change. Against internal photoemission, the conduction edges of insulators other than silica lay 0.5 eV too low on silicon, on average, and 0.5 eV too high on germanium. Barriers for holes were 0.7 eV too high on average, and Al₂O₃'s and HfO₂'s on silicon 0.9 to 2.3 eV too high. Nine of the alloy channels weren't compared, SiGe among them. The channel's gap, which the barrier for electrons subtracts, is unchecked, as are the density, the permittivity and the bonds.", "properties": {}}, "caveats": ["By our own rule, a cell is partly crystallised if its cations' strongest Bragg peak is over half a perfect crystal's. Glassy ones have 0.15 to 0.4 of it, and some lie between.", "The hybrid's gaps of these glasses can miss those of real films by about 2 eV either way. Silica's is 9.9 eV against a measured 8.9 (Afanas'ev and Stesmans, 2000)."], "quench_ps": 13.8, "partly_crystallised": false, "density_g_cm3": 2.515, "optical_permittivity_zz": 2.216, "gap_ev": {"r2scan": 3.903, "hse06": 5.142, "dielectric_dependent_pbe0": 8.076, "dielectric_dependent_pbe0_with_vibrations": 7.857}, "cations": {"Ga": {"anions_around": 4.125, "median_bond_angstrom": 1.835}, "Si": {"anions_around": 4.0, "median_bond_angstrom": 1.619}}, "largest_force_left_ev_angstrom": 0.045, "structure_from_learned_potential": {"lattice_angstrom": [[12.048, 0.0, 0.0], [0.0, 12.048, 0.0], [0.0, 0.0, 12.048]], "sites_fractional": [["O", 0.4972, 0.5125, 0.0991], ["O", 0.173, 0.5771, 0.6371], ["O", 0.0523, 0.4153, 0.5785], ["O", 0.43, 0.601, 0.2923], ["Si", 0.4427, 0.595, 0.4253], ["O", 0.4632, 0.1169, 0.6656], ["O", 0.2406, 0.886, 0.7866], ["Si", 0.9235, 0.1205, 0.4203], ["Si", 0.9643, 0.2211, 0.9779], ["Si", 0.7167, 0.5772, 0.2136], ["O", 0.8532, 0.9383, 0.9355], ["Ga", 0.6498, 0.6519, 0.5742], ["Si", 0.2113, 0.9076, 0.1031], ["O", 0.2514, 0.9805, 0.9947], ["Si", 0.5746, 0.2369, 0.9537], ["O", 0.0188, 0.5672, 0.2271], ["Si", 0.9605, 0.3642, 0.4974], ["Si", 0.7754, 0.6002, 0.966], ["Si", 0.2008, 0.9854, 0.8716], ["Si", 0.9394, 0.567, 0.3338], ["O", 0.9401, 0.44, 0.389], ["O", 0.7851, 0.6962, 0.5257], ["O", 0.8778, 0.205, 0.0814], ["O", 0.6333, 0.3237, 0.4488], ["Si", 0.9149, 0.6955, 0.541], ["Si", 0.0549, 0.5228, 0.6629], ["O", 0.5373, 0.6745, 0.4737], ["O", 0.6586, 0.9218, 0.3204], ["O", 0.4837, 0.2944, 0.22], ["O", 0.2868, 0.2786, 0.1075], ["O", 0.0687, 0.9682, 0.8856], ["Ga", 0.3015, 0.1255, 0.6815], ["O", 0.8538, 0.3337, 0.5685], ["O", 0.511, 0.3267, 0.6268], ["O", 0.7229, 0.8614, 0.1], ["O", 0.1692, 0.7886, 0.0709], ["Si", 0.3825, 0.6403, 0.8249], ["Si", 0.4016, 0.218, 0.1379], ["O", 0.3205, 0.6208, 0.4773], ["O", 0.9439, 0.0359, 0.5214], ["O", 0.5366, 0.9671, 0.1481], ["O", 0.4669, 0.1958, 0.0222], ["O", 0.9789, 0.6545, 0.4279], ["O", 0.3784, 0.1054, 0.2044], ["O", 0.1665, 0.0489, 0.3894], ["Si", 0.6653, 0.9459, 0.1854], ["O", 0.1391, 0.1903, 0.2373], ["O", 0.6826, 0.1673, 0.991], ["O", 0.2181, 0.5608, 0.1251], ["O", 0.2726, 0.6598, 0.8953], ["O", 0.2427, 0.2162, 0.5818], ["O", 0.1195, 0.9771, 0.1763], ["Si", 0.154, 0.2661, 0.1275], ["Si", 0.7618, 0.845, 0.9708], ["O", 0.5971, 0.3661, 0.991], ["O", 0.6737, 0.177, 0.6447], ["Si", 0.5625, 0.9837, 0.395], ["O", 0.1194, 0.9677, 0.6227], ["O", 0.321, 0.8996, 0.1795], ["O", 0.0962, 0.3818, 0.1534], ["O", 0.7404, 0.0571, 0.1739], ["Ga", 0.7424, 0.2444, 0.5302], ["Si", 0.0951, 0.5152, 0.1286], ["O", 0.8557, 0.5269, 0.8883], ["Ga", 0.2701, 0.6774, 0.0453], ["O", 0.8007, 0.1659, 0.4141], ["O", 0.969, 0.0725, 0.3048], ["O", 0.4126, 0.7074, 0.0974], ["O", 0.2281, 0.7806, 0.5867], ["O", 0.9336, 0.1326, 0.882], ["O", 0.5138, 0.9136, 0.7401], ["O", 0.0901, 0.204, 0.0256], ["O", 0.4655, 0.4636, 0.4579], ["O", 0.6342, 0.734, 0.6991], ["Si", 0.7515, 0.1715, 0.108], ["Si", 0.2735, 0.6529, 0.5971], ["Si", 0.4765, 0.9788, 0.6339], ["Si", 0.42, 0.9773, 0.2157], ["O", 0.2412, 0.1008, 0.8127], ["O", 0.3678, 0.6504, 0.6905], ["Ga", 0.1544, 0.1628, 0.4812], ["Si", 0.9421, 0.0007, 0.8581], ["O", 0.6161, 0.668, 0.1969], ["Ga", 0.587, 0.3933, 0.1479], ["O", 0.5525, 0.9559, 0.5278], ["Si", 0.9763, 0.4722, 0.9034], ["O", 0.8156, 0.6067, 0.2981], ["O", 0.4434, 0.9478, 0.3447], ["O", 0.6529, 0.5979, 0.9159], ["Ga", 0.539, 0.5102, 0.9468], ["Si", 0.5575, 0.2194, 0.6905], ["O", 0.5522, 0.2326, 0.8228], ["Si", 0.4859, 0.6301, 0.1742], ["O", 0.4739, 0.7359, 0.8552], ["O", 0.9227, 0.9732, 0.7271], ["O", 0.6444, 0.4983, 0.5887], ["O", 0.6576, 0.8529, 0.8873], ["O", 0.047, 0.4833, 0.79], ["O", 0.9552, 0.3416, 0.9253], ["O", 0.7721, 0.5507, 0.0924], ["Si", 0.5745, 0.7998, 0.7949], ["O", 0.822, 0.7262, 0.9656], ["O", 0.6903, 0.2621, 0.1898], ["O", 0.0356, 0.5301, 0.008], ["Si", 0.9837, 0.9438, 0.6116], ["Si", 0.1009, 0.0665, 0.2715], ["Ga", 0.6043, 0.2429, 0.3182], ["O", 0.573, 0.1159, 0.3851], ["O", 0.3366, 0.9737, 0.6145], ["O", 0.0126, 0.2318, 0.456], ["Si", 0.5626, 0.4124, 0.5325], ["O", 0.956, 0.6096, 0.6377], ["O", 0.4324, 0.5165, 0.8477], ["O", 0.6581, 0.4645, 0.2578], ["O", 0.963, 0.8198, 0.5716], ["Si", 0.228, 0.8924, 0.654]]}, "structure_after_r2scan": {"lattice_angstrom": [[12.167, -0.177, 0.244], [-0.177, 12.214, -0.078], [0.244, -0.078, 11.881]], "sites_fractional": [["O", 0.5102, 0.5205, 0.0882], ["O", 0.1981, 0.5519, 0.6214], ["O", 0.0436, 0.4189, 0.5691], ["O", 0.4455, 0.5868, 0.2898], ["Si", 0.4608, 0.5905, 0.4236], ["O", 0.4513, 0.1118, 0.6702], ["O", 0.2277, 0.8781, 0.7989], ["Si", 0.9206, 0.1195, 0.4266], ["Si", 0.9582, 0.2351, 0.9673], ["Si", 0.7231, 0.5815, 0.2102], ["O", 0.8427, 0.9548, 0.9391], ["Ga", 0.6586, 0.6405, 0.5779], ["Si", 0.2067, 0.8992, 0.1117], ["O", 0.2384, 0.9774, 0.0034], ["Si", 0.5718, 0.2376, 0.9533], ["O", 0.0179, 0.5668, 0.2181], ["Si", 0.9528, 0.3665, 0.4898], ["Si", 0.7908, 0.6119, 0.9594], ["Si", 0.1903, 0.9816, 0.8807], ["Si", 0.9391, 0.5673, 0.3292], ["O", 0.9352, 0.442, 0.382], ["O", 0.8037, 0.6634, 0.548], ["O", 0.8703, 0.215, 0.0738], ["O", 0.6291, 0.3271, 0.4484], ["Si", 0.93, 0.6921, 0.5433], ["Si", 0.0717, 0.5215, 0.6539], ["O", 0.5671, 0.6586, 0.4609], ["O", 0.6456, 0.9316, 0.3176], ["O", 0.4741, 0.3054, 0.2225], ["O", 0.2815, 0.2768, 0.1062], ["O", 0.0579, 0.9716, 0.8946], ["Ga", 0.2901, 0.1159, 0.6821], ["O", 0.8429, 0.3372, 0.5607], ["O", 0.4968, 0.3187, 0.6269], ["O", 0.7025, 0.8701, 0.0945], ["O", 0.1795, 0.7772, 0.0774], ["Si", 0.3959, 0.6328, 0.8282], ["Si", 0.3933, 0.2237, 0.1431], ["O", 0.3469, 0.6385, 0.4772], ["O", 0.9757, 0.0504, 0.5303], ["O", 0.5268, 0.9839, 0.1507], ["O", 0.466, 0.1982, 0.0295], ["O", 0.9851, 0.654, 0.4218], ["O", 0.3695, 0.115, 0.2149], ["O", 0.1622, 0.0538, 0.3814], ["Si", 0.6529, 0.9579, 0.1822], ["O", 0.1215, 0.1724, 0.2125], ["O", 0.6783, 0.1702, 0.9844], ["O", 0.227, 0.5559, 0.1364], ["O", 0.2884, 0.6445, 0.9067], ["O", 0.2215, 0.1982, 0.5891], ["O", 0.1064, 0.9551, 0.1852], ["Si", 0.1477, 0.2663, 0.1224], ["Si", 0.7537, 0.8558, 0.9669], ["O", 0.5997, 0.366, 0.9865], ["O", 0.6601, 0.1781, 0.6431], ["Si", 0.553, 0.9939, 0.3966], ["O", 0.1225, 0.9522, 0.6274], ["O", 0.3148, 0.9076, 0.1858], ["O", 0.102, 0.379, 0.172], ["O", 0.7344, 0.0646, 0.1677], ["Ga", 0.7324, 0.2448, 0.5272], ["Si", 0.1054, 0.507, 0.1327], ["O", 0.8908, 0.5572, 0.8892], ["Ga", 0.283, 0.6725, 0.0575], ["O", 0.7946, 0.1419, 0.4348], ["O", 0.9606, 0.0626, 0.3109], ["O", 0.4213, 0.7113, 0.1098], ["O", 0.2248, 0.7649, 0.6017], ["O", 0.9364, 0.1409, 0.8728], ["O", 0.5063, 0.9112, 0.7437], ["O", 0.0839, 0.231, 0.009], ["O", 0.4638, 0.4619, 0.4653], ["O", 0.6306, 0.7437, 0.6851], ["Si", 0.7441, 0.178, 0.1021], ["Si", 0.2876, 0.648, 0.5989], ["Si", 0.469, 0.9763, 0.6395], ["Si", 0.4098, 0.9893, 0.2226], ["O", 0.2369, 0.0925, 0.8197], ["O", 0.3758, 0.651, 0.6949], ["Ga", 0.1283, 0.1451, 0.4938], ["Si", 0.9385, 0.0089, 0.8597], ["O", 0.6264, 0.6707, 0.1947], ["Ga", 0.5837, 0.3988, 0.1444], ["O", 0.5465, 0.9614, 0.5295], ["Si", 0.9903, 0.4754, 0.8989], ["O", 0.8181, 0.6079, 0.298], ["O", 0.4327, 0.9599, 0.3518], ["O", 0.6784, 0.5865, 0.8977], ["Ga", 0.5579, 0.5086, 0.9341], ["Si", 0.5441, 0.2163, 0.6909], ["O", 0.5407, 0.2312, 0.8246], ["Si", 0.4981, 0.6316, 0.1722], ["O", 0.4861, 0.7292, 0.8602], ["O", 0.9235, 0.9716, 0.7286], ["O", 0.6333, 0.4917, 0.6044], ["O", 0.6595, 0.8601, 0.8763], ["O", 0.0621, 0.4804, 0.7818], ["O", 0.9386, 0.3517, 0.9128], ["O", 0.7829, 0.5626, 0.0863], ["Si", 0.5748, 0.8038, 0.7893], ["O", 0.817, 0.7425, 0.962], ["O", 0.6785, 0.2648, 0.186], ["O", 0.0619, 0.5078, 0.005], ["Si", 0.9889, 0.9418, 0.6127], ["Si", 0.0908, 0.057, 0.2688], ["Ga", 0.5881, 0.2509, 0.3168], ["O", 0.5669, 0.1246, 0.3869], ["O", 0.3324, 0.9613, 0.622], ["O", 0.0022, 0.2359, 0.4494], ["Si", 0.5553, 0.4091, 0.5394], ["O", 0.9959, 0.6263, 0.6374], ["O", 0.4506, 0.5136, 0.8396], ["O", 0.6618, 0.4681, 0.2498], ["O", 0.9554, 0.8257, 0.5606], ["Si", 0.2249, 0.8791, 0.6642]]}, "run_times": ["r²SCAN and HSE06 on the channel's crystal in our DFT code (8 atoms): 44 s on 16 vCPUs (Intel Xeon).", "melt, quench and vibrations of the glass with PET-MAD, 6 runs (116 atoms): 928 to 2,333 s each on 4 vCPUs (AMD EPYC, Intel Xeon).", "r²SCAN relaxation of the glass in our DFT code, 6 runs (116 atoms): 116 to 770 s each on 16 vCPUs (AMD EPYC, Intel Xeon).", "levels of the glass in our DFT code, once with HSE06 and twice with dielectric-dependent PBE0, 6 runs (116 atoms): 387 to 1,150 s each on 16 vCPUs (AMD EPYC, Intel Xeon).", "melt and quench of the insulator on the channel with PET-MAD, 10 runs (249 atoms): 586 to 1,186 s each on 16 vCPUs (Intel Xeon).", "r²SCAN relaxation of the stack in our DFT code, 10 runs (249 atoms): 223 to 527 s each on 16 vCPUs (AMD EPYC, Intel Xeon)."]}